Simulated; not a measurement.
{"formula": "Sr3CaMg", "space_group": "C2/m", "property": "magnetic moments under pressure", "method": {"name": "r²SCAN, from cells of slightly less and more volume with the shape and atoms relaxed, at 0 K", "program": "dft", "known_error": "In our tests of r²SCAN on three strongly magnetic metals, the net moment's fall with pressure was within 12% of the measured one in two of them, but three times too small in YFe₂, and in 29 crystals whose d ln m/d ln V was 1 or more, another meta-GGA found no magnetic order in half, and typically differed by a factor of two in the rest."}, "caution": "The crystal's structure or ground state is in some doubt; see the notes after the results.", "structure": {"cell": {"a": 22.892, "b": 4.283, "c": 9.623, "beta": 102.35}, "sites": [["Sr", "4i", 0.0001, 0, 0.2929], ["Sr", "4i", 0.1832, 0, 0.3671], ["Sr", "4i", 0.1941, 0, 0.824], ["Ca", "4i", 0.4084, 0, 0.9578], ["Mg", "4i", 0.4005, 0, 0.4427]], "relaxed_in": "r²SCAN", "starting_structure": "a calculated one from the Alexandria database"}, "values": {"log_moment_slope_with_log_volume": 0.77, "hydrostatic_bulk_modulus_GPa": 14.9}, "ground_state": {"method": "r²SCAN", "program": "dft", "energy_above_hull_meV_per_atom": 43, "magnetic_order": "antiferromagnetic"}, "notes_on_the_results": {"notes": ["With 2% less and more volume (steps of 0.02 in ln V), and the shape and atoms relaxed, in the same magnetic order, the pressure changes by +0.31 and −0.29 GPa, which is a bulk modulus of 14.9 GPa. Each 1% of volume changes a by 0.26%, b by 0.23% and c by 0.53%, and the angles too.", "The integral of the spin density's size, which is 0.32 μB per atom, changes by −1.39% when squeezed and by +1.67% when stretched, so d ln m/d ln V is 0.77.", "The remaining notes are on the crystal's structure and ground state.", "Only some starts reach its moments, and DFT often gives such a metal moments that the real one lacks, so this one's may not be real."]}, "run_times": {"this_property": ["r²SCAN relaxation in a fixed cell, 9 runs (20 atoms, 100 k-points, spin-polarised): from 89 s (1 step) to 3.6 min (3 steps) on 16 vCPUs (AMD EPYC), summing to 27 min."]}}